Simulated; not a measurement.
{"formula": "CrSb2", "space_group": "Pnnm", "property": "sound speeds, the Debye temperature, and rough estimates of the thermal conductivity", "method": {"name": "Christoffel's equation for sound, starting from the crystal as relaxed in PBE", "program": "dft", "run_in": "PBE", "by_quantity": ["Debye temperature, longitudinal speed of sound, transverse speed of sound: PBE, from the elastic constants"], "in_general": "The elastic constants, from strained cells in the ground state's own method, give the speeds and the Debye temperature. Cahill's model gives the conductivity of a glass, and Slack's formula a rough one for the crystal, with no scattering calculated and the anharmonicity guessed from Poisson's ratio. In our test on 51 measured crystals, with r²SCAN's elastic constants, Slack's was typically off by a factor of 2.6, either way. The ground state's own program gives the stresses. Our own scripts fit the elastic constants to them, and apply the published formulas."}, "structure": {"cell": {"a": 6.039, "b": 6.908, "c": 3.315}, "sites": [["Cr", "2a", 0, 0, 0], ["Sb", "4g", 0.1821, 0.3627, 0]], "relaxed_in": "PBE", "starting_structure": "a measured one from the Crystallography Open Database"}, "values": {"longitudinal_sound_speed_of_a_polycrystal_in_km/s": 4.32, "shear_sound_speed_of_a_polycrystal_in_km/s": 2.55, "Debye_mean_of_the_sound_speeds_in_km/s": 2.8, "highest_sound_speed_in_any_direction_in_km/s": 4.8, "lowest_sound_speed_in_any_direction_in_km/s": 1.99, "acoustic_impedance_of_a_polycrystal_in_MRayl": 30.7, "Debye_temperature_from_the_elastic_constants_in_K": 293, "least_lattice_thermal_conductivity_at_300_K_by_Cahill's_model_in_W/(m_K)": 0.61, "lattice_thermal_conductivity_at_300_K_by_Slack's_formula_in_W/(m_K)": null}, "notes_on_the_results": {"notes": ["Sound, from the elastic constants by the DFT code's PBE: in a polycrystal 4.32 km/s lengthwise and 2.55 in shear, from a bulk modulus of 70.9 GPa, a shear modulus of 46.1 GPa and a density of 7.10 g/cm³. Its acoustic impedance is 30.7 MRayl.", "The three waves' speeds in km/s are 4.39, 3.04 and 2.75 along a; 4.61, 3.04 and 1.99 along b; 4.05, 2.75 and 1.99 along c. Over all directions they range from 1.99 to 4.80.", "Debye temperature: 293 K, from a mean speed of 2.80 km/s, which is over the single crystal's directions and weights the slowest waves most.", "Cahill's model gives 0.61 W/(m K) at 300 K for the conductivity that its lattice would have as a glass, which is roughly the least that it could have.", "In PBE it is a metal, whose electrons carry and scatter heat, so Slack's estimate is left out."]}, "run_times": {"this_calculation": ["PBE relaxation in a fixed cell for the elastic constants, 9 runs (12 atoms, 504 k-points, spin-polarised): from 54 s (3 steps) to 4.7 min (5 steps) on 16 vCPUs, summing to 22 min."]}}